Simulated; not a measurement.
{"formula": "CaCuAs", "space_group": "P6_3/mmc", "property": "point defect", "of": {"defect": "Cu vacancy"}, "method": {"name": "HSE06 supercell at one k-point, with the atoms held where r²SCAN left them after a search in PBEsol, and corrected for its size", "program": "VASP 6.6.1, with our DFT code for the band gap and the permittivities, and pydefect 0.10.1 for the correction"}, "notes": ["Charges from +1 to −1 were calculated, in a supercell of 48 atoms whose images lie 10.7 Å apart. There, at one mean-value k-point, away from Γ, VASP relaxed six defect structures with PBEsol, and then, with r²SCAN, the best at each charge that the defect held. A relaxation stops, often at its first step in the second functional, once it is predicted to gain under 4 meV more in the first or 8 meV in the second, and that gain is counted. One that runs out of steps may have up to 50 meV left. The size correction (after Kumagai and Oba) uses a static permittivity of 20 to 22 by axis.", "A shallow level's depth isn't the hybrid's own, since the model takes its mass and permittivity from the study in r²SCAN."], "caution": "Some of these results are doubtful; see the notes after them.", "values": {"host_band_gap_eV": 0.52, "stable_charges": [0, -1], "transition_levels": [{"charges": "0/-1", "above_valence_band_eV": 0.0, "below_conduction_band_eV": 0.52, "kind": "shallow acceptor"}]}, "structure": {"cell": {"a": 4.158, "c": 7.945}, "sites": [["Ca", "2a", 0, 0, 0], ["Cu", "2c", "1/3", "2/3", 0.25], ["As", "2d", "1/3", "2/3", 0.75]], "relaxed_in": "r²SCAN", "starting_structure": "a calculated one from the Materials Project"}, "ground_state": {"method": "r²SCAN", "program": "our DFT code", "energy_above_hull_meV_per_atom": 0, "magnetic_order": "none"}, "notes_on_the_results": {"notes": ["VASP then ran HSE06 on two of the defect's structures and on the perfect cell, with the atoms held. Those are the states that were stable in r²SCAN or might become so, and the hybrid hasn't tested any other charge. The valence-band top is the perfect cell's highest level, moved by r²SCAN's step from its k-point to the true top, and the gap of 0.5 eV is HSE06's by our DFT code.", "As the Fermi level rises through the gap, the defect's charge goes from 0 to −1. (0/−1) is shallow: no deeper state of its hole was found, and a hydrogen-like model with a calculated band mass of 0.2 free-electron masses binds it by under 0.01 eV. No positive state was found to be stable in the gap.", "Counting from the valence-band top, the study from r²SCAN's energies, in the same gap, has (0/−1) shallow, under 0.01 eV from the valence-band top by a hydrogen-like model.", "At a charge of −1, its 3 nearest As (at first 2.40 Å away) move by under 0.05 Å on average.", "In HSE06 some of the charge is in a band at a charge of 0, so that state is left out.", "These further numbers aren't settled. A state at a charge of 0 isn't counted, since some of the charge is in a band. If it is counted, then by HSE06's own states, at 0 and −1, (0/−1) lies 0.33 eV inside the valence band. The energy of so spread a hole depends on the cell. At its one k-point, the perfect crystal's highest filled level lies 0.62 eV below the valence-band top, and the hole gains up to 0.14 eV by exchange with itself.", "With so narrow a gap in r²SCAN the bands are far from parabolic, so the band mass is rough, and so is a shallow level's depth.", "The remaining notes are on the crystal's structure and ground state.", "In r²SCAN, a gap as narrow as this crystal's is often half the real one, or less."], "on_the_method": {"known_error": "This sort of defect wasn't checked systematically, but donors' levels deeper than 0.1 eV were 0.3 eV from measured ones on average, and anion vacancies' 0.5 eV."}}, "run_times": {"this_property": ["Our DFT code, r²SCAN single point (6 atoms, 108 k-points): 4 s on 4 vCPUs (AMD EPYC).", "Our DFT code, HSE06 single point with band energies (6 atoms, 196 k-points, bands at 2 k-points): 40 s on 16 vCPUs (AMD EPYC).", "Our DFT code, r²SCAN single point with band energies (6 atoms, 196 k-points, bands at 4 k-points): 6 s on 4 vCPUs (AMD EPYC).", "Our DFT code, r²SCAN DFPT Γ-point phonons, permittivity and Born charges with their ground state (6 atoms, 256 k-points, further k-points of its own for the field's response): 41 s on 16 vCPUs (AMD EPYC).", "pydefect, finite-size charge corrections, 6 runs: 2 to 3 s each on 4 vCPUs, summing to 17 s.", "Its runs, timed or not, include those on the perfect crystal, and the semilocal search for the defect's structures."]}}